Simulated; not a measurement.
{"material": "NbSi₂ on CdSe(000-1)", "family": "semiconductors under one contact", "design": {"semiconductor": "CdSe", "face": "(000-1)", "contact": "NbSi2"}, "name": "NbSi₂ on CdSe(000-1)", "semiconductor": "CdSe", "semiconductor_face": "(000-1)", "contact": "NbSi2", "contact_structure": "CrSi₂ type", "contact_space_group": "P6_222", "spin": "none, so any magnetic order is left out", "terminating_element": null, "segregated_element": null, "method": "Periodic cells of alternating semiconductor and contact, each with two interfaces and its own orientation of the contact, which takes the strain. The learned potential PET-MAD chose each cell's endings and arrangement. Our DFT code then relaxed all but the semiconductor's middle in r²SCAN (PAW, 480 eV). A barrier joins r²SCAN's Fermi level to the bulk's HSE06 band edges through the electrostatic potential in that middle, with spin–orbit coupling in the valence edge. It is the named face's, and the interface energy is the mean of that face's and the opposite one's. The interface energy is against the bulk semiconductor and the strained contact, whose strain energy is the learned potential's, at the chemical potentials given, and against the pure element for any added atoms. A relaxation has settled once its forces are under 0.12 eV/Å and the next step promises under 0.03 eV, or once they are under 0.35 eV/Å and two steps have gained under 0.03 eV.", "check_against_measurements": {"summary": "The calculated electron barriers were compared with 84 published values, for cleanly laid metals and a few silicides on 16 semiconductors, and their difference between two semiconductors under one contact was 0.42 eV off (root mean square), or 0.38 eV without two partly finished cases. Diamond, SiC, GaN and ZnO were then set aside, as their barriers had been 0.6 to 1.2 eV off in separate checks of changing the contact, and on the other eleven it was 0.30 eV off, against 0.58 eV for predicting none, with barriers that were 0.16 eV too low on average, and nearly 0.4 eV on ZnS, ZnTe and CdTe. The difference between two contacts on one III–V crystal was worse than predicting none, and so was that between two nitrides or other such compounds on Si or Ge. On Ge, counting a later comparison, six of the seven contacts that were calculated under 0.35 eV measure 0.49 to 0.60. The ordered alloys, InAs, GaSb, AlSb, AlP, BP, BAs, BeTe, CdSe, the polar faces of CdS, compound contacts on any of these but Si and Ge, hole barriers, interface energies and the effect of changing the face are unchecked.", "properties": {"electron barrier": {"bar": "missed, with an error in a change of 0.42 eV, against a bar of 0.40 and 1.50 for predicting no change, once two partly finished cases are counted", "least_change_taken_as_resolved": "0.45 eV"}}, "failed": {"a barrier's change between two contacts on one III–V crystal": "an error in a change of 0.22 eV, against a bar of 0.40 and 0.17 for predicting no change", "a barrier's change between two nitrides or other such compounds on Si or Ge": "an error in a change of 0.36 eV, against a bar of 0.40 and 0.26 for predicting no change"}}, "notes": ["with one cell, the barrier is that of the arrangement found, and another search could give a different one", "on this polar face the barrier is rough, as the potential's slope in the semiconductor's middle is followed in a straight line to the face", "every interface is clean and at 0 K; the search lets the outer 3 to 4 Å of each crystal mix, which for a reactive metal can take up most or all of the contact, as that may be only 11 Å thick", "the search is short and can miss the lowest arrangement, and the barriers have no image lowering or band bending", "the k-mesh is shifted to leave out the zone's centre, so states at a band's very edge aren't sampled; a negative barrier means that the Fermi level lies in the band, and its size is rough", "VASP supplied the band edges' small steps from the k-mesh to the true extrema, and the spin–orbit shift", "the search could add or remove outer atoms, so the element that meets the contact needn't be the one that usually ends this face"], "caution": "Some of these results are doubtful; see the notes after them.", "electron_barrier_eV": -0.07, "hole_barrier_eV": 1.48, "hse06_band_gap_eV": 1.41, "interface_energy_J_per_m2": 1.52, "values_are": "means over the cells", "cells_without_a_result": 0, "barrier_standard_error_eV": 0.14, "barrier_standard_error_is": "from the 0.14 eV by which such a contact's cells usually scatter", "chemical_potentials_against_the_elements_eV": {"Cd": -0.76, "Se": -0.76, "Nb": -0.8, "Si": -0.4}, "cells": [{"contact_face": "(0001)", "contact_strains_percent": [4.7, 4.7], "area_angstrom2": 65.4, "formula": "Cd28Nb29Se32Si54", "electron_barrier_eV": -0.07, "hole_barrier_eV": 1.48, "interface_energy_J_per_m2": 1.52, "rough_electron_barrier_at_the_opposite_face_eV": -0.34, "depth_of_the_deepest_atom_whose_bonding_differs_from_the_bulks_angstrom": 3.4, "k_mesh": [4, 4, 1], "largest_force_eV_per_angstrom": 0.056, "relaxation_settled": true, "thickest_mixed_layer_angstrom": 0.0, "contact_atoms": 83, "contact_atoms_over_3.6_angstrom_from_the_semiconductors": 64, "structure_from_the_learned_potential": {"lattice_angstrom": [[8.692, 0.0, 0.0], [4.346, 7.528, 0.0], [-1.07, 2.049, 46.483]], "species": ["Nb", "Si", "Si", "Si", "Nb", "Si", "Si", "Si", "Nb", "Nb", "Si", "Si", "Si", "Si", "Si", "Nb", "Nb", "Si", "Nb", "Nb", "Se", "Se", "Se", "Se", "Cd", "Cd", "Cd", "Cd", "Se", "Se", "Se", "Se", "Cd", "Cd", "Cd", "Cd", "Se", "Se", "Se", "Se", "Cd", "Cd", "Cd", "Cd", "Se", "Se", "Se", "Se", "Cd", "Cd", "Cd", "Cd", "Se", "Se", "Se", "Se", "Cd", "Cd", "Cd", "Cd", "Se", "Se", "Se", "Se", "Cd", "Cd", "Cd", "Cd", "Se", "Se", "Se", "Se", "Cd", "Cd", "Cd", "Cd", "Se", "Se", "Se", "Se", "Si", "Nb", "Nb", "Si", "Si", "Si", "Nb", "Si", "Si", "Nb", "Nb", "Nb", "Si", "Si", "Si", "Si", "Si", "Si", "Si", "Si", "Si", "Nb", "Nb", "Nb", "Si", "Si", "Si", "Nb", "Nb", "Nb", "Si", "Si", "Si", "Si", "Si", "Si", "Si", "Si", "Si", "Nb", "Nb", "Nb", "Si", "Si", "Si", "Si", "Si", "Si", "Nb", "Nb", "Nb", "Si", "Si", "Si", "Nb", "Nb", "Nb", "Si", "Si", "Si", "Si", "Si", "Si"], "cartesian_positions_angstrom": [[4.787, 4.261, -16.165], [10.51, 4.269, -16.145], [6.166, 6.783, -16.112], [7.713, 4.303, -16.111], [9.122, 1.771, -16.107], [3.383, 1.742, -16.078], [6.142, 1.74, -16.079], [12.077, 6.804, -16.07], [9.093, 6.79, -16.06], [2.644, 3.091, -14.018], [4.078, 5.561, -14.022], [1.094, 0.388, -14.021], [8.27, 3.074, -14.01], [5.551, 2.957, -13.999], [9.988, 5.503, -13.99], [6.89, 5.507, -13.97], [6.949, 0.515, -13.894], [4.021, 0.648, -13.865], [9.352, 4.146, -11.966], [2.284, 0.694, -11.856], [8.426, 1.603, -11.703], [10.54, 6.572, -11.696], [3.149, 3.107, -11.483], [7.044, 5.55, -11.416], [4.489, -0.023, -9.735], [12.762, 7.594, -9.347], [6.516, 3.931, -9.158], [10.897, 3.599, -8.912], [6.346, 1.409, -8.425], [8.802, 5.061, -8.416], [2.171, 0.99, -8.593], [4.287, 5.122, -8.404], [6.519, 1.255, -5.757], [8.692, 5.018, -5.757], [2.173, 1.255, -5.757], [4.346, 5.018, -5.757], [0.0, 0.0, -4.877], [2.173, 3.764, -4.877], [4.346, 0.0, -4.877], [6.519, 3.764, -4.877], [0.0, 0.0, -2.212], [2.173, 3.764, -2.212], [4.346, 0.0, -2.212], [6.519, 3.764, -2.212], [6.519, 1.255, -1.332], [8.692, 5.018, -1.332], [2.173, 1.255, -1.332], [4.346, 5.018, -1.332], [6.519, 1.255, 1.332], [8.692, 5.018, 1.332], [2.173, 1.255, 1.332], [4.346, 5.018, 1.332], [0.0, 0.0, 2.212], [2.173, 3.764, 2.212], [4.346, 0.0, 2.212], [6.519, 3.764, 2.212], [0.0, 0.0, 4.877], [2.173, 3.764, 4.877], [4.346, 0.0, 4.877], [6.519, 3.764, 4.877], [6.519, 1.255, 5.757], [8.692, 5.018, 5.757], [2.173, 1.255, 5.757], [4.346, 5.018, 5.757], [6.469, 1.222, 8.404], [8.674, 4.981, 8.405], [2.146, 1.359, 8.396], [4.436, 5.002, 8.403], [8.701, 0.018, 9.222], [8.596, 7.511, 9.243], [2.221, 3.856, 9.33], [6.547, 3.687, 9.384], [8.374, 7.393, 11.866], [0.103, 0.118, 11.844], [2.468, 4.073, 11.976], [6.547, 3.311, 12.058], [6.357, 0.743, 12.754], [8.679, 4.861, 12.785], [4.773, 5.173, 12.83], [2.134, 1.56, 12.839], [8.855, 5.304, 15.154], [5.765, 5.095, 15.357], [1.601, 2.473, 15.352], [7.27, 2.526, 15.369], [11.513, 4.985, 15.395], [7.266, 7.418, 15.399], [5.922, 0.133, 15.38], [4.511, 2.648, 15.405], [8.799, 0.164, 15.437], [8.078, 3.876, 17.423], [3.698, 1.301, 17.49], [12.356, 6.323, 17.498], [2.282, 3.811, 17.487], [5.082, 3.837, 17.488], [0.77, 1.336, 17.487], [6.65, 1.354, 17.486], [9.45, 6.364, 17.494], [6.643, 6.292, 17.501], [4.377, 5.021, 19.639], [4.392, -0.006, 19.627], [8.721, 2.53, 19.609], [1.521, 0.062, 19.638], [5.879, 2.586, 19.64], [10.214, 5.08, 19.645], [7.369, 5.133, 19.625], [7.361, 0.146, 19.633], [3.021, 2.632, 19.634], [5.873, 5.082, 21.779], [5.872, 0.068, 21.781], [1.525, 2.569, 21.776], [8.732, 0.126, 21.782], [4.389, 2.631, 21.784], [8.73, 5.145, 21.785], [7.368, 2.509, 21.783], [3.011, 5.02, 21.786], [3.013, -0.002, 21.78], [5.078, 3.824, 23.93], [9.423, 6.336, 23.928], [9.424, 1.316, 23.931], [8.046, 3.824, 23.934], [3.699, 6.332, 23.933], [3.698, 1.313, 23.933], [6.669, 6.334, 23.932], [6.671, 1.319, 23.935], [2.324, 3.821, 23.932], [4.395, 5.015, 26.082], [4.385, -0.005, 26.082], [8.734, 2.507, 26.082], [1.527, 0.058, 26.084], [5.87, 2.567, 26.085], [10.218, 5.079, 26.079], [7.356, 5.142, 26.084], [7.352, 0.119, 26.08], [3.015, 2.63, 26.083], [5.879, 5.064, 28.236], [5.868, 0.067, 28.231], [1.528, 2.568, 28.231], [8.726, 0.127, 28.215], [4.38, 2.616, 28.245], [8.734, 5.134, 28.226], [7.356, 2.498, 28.24], [3.017, 4.985, 28.217], [3.023, 0.004, 28.242]]}, "structure_relaxed_in_r2scan": {"lattice_angstrom": [[8.692, 0.0, 0.0], [4.346, 7.528, 0.0], [-1.028, 2.009, 46.53]], "species": ["Nb", "Si", "Si", "Si", "Nb", "Si", "Si", "Si", "Nb", "Nb", "Si", "Si", "Si", "Si", "Si", "Nb", "Nb", "Si", "Nb", "Nb", "Se", "Se", "Se", "Se", "Cd", "Cd", "Cd", "Cd", "Se", "Se", "Se", "Se", "Cd", "Cd", "Cd", "Cd", "Se", "Se", "Se", "Se", "Cd", "Cd", "Cd", "Cd", "Se", "Se", "Se", "Se", "Cd", "Cd", "Cd", "Cd", "Se", "Se", "Se", "Se", "Cd", "Cd", "Cd", "Cd", "Se", "Se", "Se", "Se", "Cd", "Cd", "Cd", "Cd", "Se", "Se", "Se", "Se", "Cd", "Cd", "Cd", "Cd", "Se", "Se", "Se", "Se", "Si", "Nb", "Nb", "Si", "Si", "Si", "Nb", "Si", "Si", "Nb", "Nb", "Nb", "Si", "Si", "Si", "Si", "Si", "Si", "Si", "Si", "Si", "Nb", "Nb", "Nb", "Si", "Si", "Si", "Nb", "Nb", "Nb", "Si", "Si", "Si", "Si", "Si", "Si", "Si", "Si", "Si", "Nb", "Nb", "Nb", "Si", "Si", "Si", "Si", "Si", "Si", "Nb", "Nb", "Nb", "Si", "Si", "Si", "Nb", "Nb", "Nb", "Si", "Si", "Si", "Si", "Si", "Si"], "cartesian_positions_angstrom": [[4.746, 4.299, -16.169], [10.466, 4.306, -16.128], [6.135, 6.769, -16.118], [7.72, 4.345, -16.104], [9.115, 1.792, -16.113], [3.367, 1.819, -16.074], [6.094, 1.763, -16.082], [12.08, 6.875, -16.09], [9.061, 6.835, -16.055], [2.666, 3.197, -14.005], [4.036, 5.63, -14.03], [1.087, 0.346, -14.041], [8.216, 3.084, -13.994], [5.583, 3.011, -14.004], [10.021, 5.56, -13.971], [6.884, 5.524, -13.968], [6.941, 0.565, -13.893], [4.016, 0.736, -13.831], [9.403, 4.137, -11.975], [2.264, 0.662, -11.889], [8.38, 1.671, -11.714], [10.654, 6.535, -11.596], [3.158, 3.054, -11.447], [7.089, 5.593, -11.38], [4.491, -0.066, -9.738], [12.688, 7.565, -9.425], [6.572, 3.958, -9.145], [11.009, 3.492, -8.865], [6.323, 1.43, -8.402], [8.902, 4.997, -8.406], [2.135, 0.903, -8.529], [4.325, 5.119, -8.374], [6.519, 1.255, -5.757], [8.692, 5.018, -5.757], [2.173, 1.255, -5.757], [4.346, 5.018, -5.757], [0.0, 0.0, -4.877], [2.173, 3.764, -4.877], [4.346, 0.0, -4.877], [6.519, 3.764, -4.877], [0.0, 0.0, -2.212], [2.173, 3.764, -2.212], [4.346, 0.0, -2.212], [6.519, 3.764, -2.212], [6.519, 1.255, -1.332], [8.692, 5.018, -1.332], [2.173, 1.255, -1.332], [4.346, 5.018, -1.332], [6.519, 1.255, 1.332], [8.692, 5.018, 1.332], [2.173, 1.255, 1.332], [4.346, 5.018, 1.332], [0.0, 0.0, 2.212], [2.173, 3.764, 2.212], [4.346, 0.0, 2.212], [6.519, 3.764, 2.212], [0.0, 0.0, 4.877], [2.173, 3.764, 4.877], [4.346, 0.0, 4.877], [6.519, 3.764, 4.877], [6.519, 1.255, 5.757], [8.692, 5.018, 5.757], [2.173, 1.255, 5.757], [4.346, 5.018, 5.757], [6.467, 1.246, 8.419], [8.645, 4.966, 8.423], [2.122, 1.401, 8.412], [4.391, 5.01, 8.42], [8.692, 0.03, 9.214], [8.587, 7.525, 9.162], [2.189, 3.878, 9.368], [6.505, 3.709, 9.386], [8.376, 7.465, 11.776], [0.049, 0.089, 11.848], [2.35, 4.089, 12.082], [6.453, 3.387, 12.1], [6.32, 0.813, 12.742], [8.561, 4.963, 12.709], [4.638, 5.188, 12.886], [2.108, 1.534, 12.749], [8.6, 5.514, 15.089], [5.897, 5.036, 15.372], [1.703, 2.373, 15.357], [7.162, 2.574, 15.361], [11.024, 4.962, 15.385], [7.055, 7.419, 15.385], [5.94, 0.16, 15.415], [4.611, 2.644, 15.422], [8.863, 0.182, 15.47], [8.142, 3.859, 17.413], [3.699, 1.284, 17.462], [12.326, 6.283, 17.423], [2.384, 3.746, 17.502], [5.061, 3.856, 17.483], [0.77, 1.34, 17.518], [6.734, 1.336, 17.483], [9.435, 6.37, 17.497], [6.74, 6.258, 17.517], [4.39, 5.017, 19.63], [4.418, -0.004, 19.635], [8.748, 2.514, 19.628], [1.568, 0.048, 19.648], [5.905, 2.579, 19.641], [10.246, 5.067, 19.643], [7.415, 5.102, 19.638], [7.401, 0.122, 19.617], [3.066, 2.614, 19.649], [5.9, 5.068, 21.787], [5.909, 0.049, 21.791], [1.553, 2.557, 21.792], [8.75, 0.136, 21.788], [4.414, 2.643, 21.8], [8.759, 5.152, 21.795], [7.401, 2.475, 21.793], [3.049, 4.985, 21.795], [3.053, -0.037, 21.792], [5.086, 3.816, 23.958], [9.436, 6.33, 23.955], [9.434, 1.303, 23.955], [8.074, 3.82, 23.944], [3.72, 6.324, 23.945], [3.726, 1.305, 23.946], [6.706, 6.327, 23.954], [6.708, 1.312, 23.958], [2.364, 3.811, 23.955], [4.403, 5.0, 26.113], [4.397, -0.021, 26.11], [8.751, 2.496, 26.107], [1.553, 0.05, 26.121], [5.892, 2.568, 26.124], [10.243, 5.069, 26.111], [7.392, 5.146, 26.108], [7.388, 0.123, 26.105], [3.043, 2.63, 26.113], [5.903, 5.056, 28.27], [5.892, 0.069, 28.268], [1.548, 2.564, 28.282], [8.731, 0.152, 28.254], [4.396, 2.621, 28.294], [8.754, 5.155, 28.264], [7.386, 2.492, 28.272], [3.044, 4.97, 28.261], [3.051, -0.023, 28.278]]}}], "notes_on_the_results": {"notes": ["in cell 1 the two interfaces together are rich in the semiconductor's anions, as the search could choose among a face's endings and add atoms; a real contact with fewer to draw on could have another barrier", "the chemical potentials given are in the middle of the range that the two crystals allow; the search could add or remove atoms at those, as if from a reservoir, and the interface energy includes what that gained; had the two crystals been their only source, with pure elements left over, the same cells would give about 2.1 J/m², or less if those elements reacted in turn", "at electron barriers under 0.16 eV the Fermi level is inside r²SCAN's own conduction band, whose electrons may hold the barrier up", "the calculated gap is 0.2 to 0.4 eV narrower than the measured one"]}, "run_times": ["structure search with the learned potential PET-MAD (143 atoms): 773 s on 16 vCPUs (AMD EPYC).", "r²SCAN relaxation in our DFT code (143 atoms): 247 s on 16 vCPUs (AMD EPYC).", "r²SCAN single point in our DFT code (143 atoms): 903 s on 16 vCPUs (AMD EPYC)."]}